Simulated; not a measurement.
{"material": "Ba(110) on ZrO₂(001) (tetragonal zirconia structure)", "family": "metal films on ceramics with which they would react", "design": {"metal": "Ba(110)", "substrate": "t-ZrO2(001)"}, "interface": "Ba(110) on ZrO₂(001) (tetragonal zirconia structure)", "metal_structure": "bcc", "model": "A clean film on a clean face, at 0 K. It is strained to a common cell with at least six of its atoms to a layer, and never to a smaller one or a multiple of that, even where the two lattices match, so it usually meets the face at many different sites. The work of adhesion is the work to part them, or twice the metal's surface energy if that is less. The contact angle follows from it by the Young–Dupré equation.", "method": "r²SCAN+rVV10 with PAW at 450 eV, in the DFT code. The learned potential PET-MAD searched for the face's reconstruction and the film's placing, and DFT relaxed the lowest that it found, with the ceramic's lower half held and the film's outer layers rigid. There is no dipole correction. Each material's crystal and surface energy, and an insulator's band edges, were calculated once beforehand, and aren't among this design's timed runs.", "check_against_measurements": {"summary": "This method failed its check. On 45 pairs that would react, changes in the work of adhesion were 1.3 J/m² from those of liquid drops, mostly read at second hand, where 0.45 was allowed and predicting none gives 0.94. Under half of the large changes had the right sign. The drops' works were divided by 0.78, for temperature. A real drop lies on the products of its reaction, while this film lies on the unreacted crystal. The angle was not scored, and the height and any barrier are unchecked.", "properties": {}}, "warnings": ["A barrier below about 1 eV may be no barrier at all, since r²SCAN's Fermi level stops near its own conduction edge, which lies up to 0.8 eV below HSE06's."], "caution": "Some of these results are doubtful; see the notes after them.", "work_of_adhesion_J_per_m2": 0.8, "work_to_part_J_per_m2": 1.21, "work_to_part_before_sides_relax_J_per_m2": 1.72, "work_to_part_by_PET_MAD_J_per_m2": 1.17, "given_back_as_sides_relax_J_per_m2": {"film": 0.13, "ceramic": 0.39}, "contact_angle_degrees": 0, "metal_surface_energy_J_per_m2": 0.4, "ceramic_surface_energy_mean_of_both_faces_J_per_m2": 1.67, "first_layer_above_highest_ceramic_atom_angstrom": 2.04, "first_layer_to_nearest_ceramic_atom": {"Ba–O": {"least_angstrom": 2.53, "mean_angstrom": 2.61, "film_atoms": 6, "film_atoms_near_the_least": 6, "near_means_within_angstrom": 0.35}, "Ba–Zr": {"least_angstrom": 3.53, "mean_angstrom": 3.73, "film_atoms": 6, "film_atoms_near_the_least": 6, "near_means_within_angstrom": 0.35}}, "in_the_top_angstrom_of_a_cell_of_the_bare_face": "1 O and 1 Zr", "area_angstrom2": 103.3, "film_principal_strains": [0.0146, -0.0435], "angle_as_laid_between_film_shortest_in_plane_bond_and_face_shortest_repeat_degrees": 8.1, "k_mesh": [5, 2, 1], "electron_barrier_with_HSE06_edges_eV": 0.65, "ceramic_HSE06_gap_on_its_mesh_eV": 5.71, "barrier_range_over_the_middle_atoms_eV": 0.5, "barrier_definition": "The bulk's HSE06 conduction edge, lined up on the electrostatic potential at the slab's middle atoms, less the slab's r²SCAN+rVV10 Fermi level. The range is the span of those atoms' line-ups. That span is between single sites of a thin, relaxed slab, and isn't the mean's error. In 173 test designs the innermost atoms alone moved the mean by at most about 0.25 eV.", "bulk_HSE06_and_r2SCAN_edges_seconds_on_16_CPUs": 43, "structure_relaxed_by_PET_MAD": {"cell_angstrom": [[3.593, 3.593, 0.0], [-14.374, 14.374, 0.0], [0.0, 0.0, 33.895]], "elements": ["O", "O", "O", "O", "O", "O", "O", "O", "Zr", "Zr", "Zr", "Zr", "Zr", "Zr", "Zr", "Zr", "O", "O", "O", "O", "O", "O", "O", "O", "O", "O", "O", "O", "O", "O", "O", "O", "Zr", "Zr", "Zr", "Zr", "Zr", "Zr", "Zr", "Zr", "O", "O", "O", "O", "O", "O", "O", "O", "O", "O", "O", "O", "O", "O", "O", "O", "Zr", "Zr", "Zr", "Zr", "Zr", "Zr", "Zr", "Zr", "O", "O", "O", "O", "O", "O", "O", "O", "O", "O", "O", "O", "O", "O", "O", "O", "Zr", "Zr", "Zr", "Zr", "Zr", "Zr", "Zr", "Zr", "O", "O", "O", "O", "O", "O", "O", "O", "Ba", "Ba", "Ba", "Ba", "Ba", "Ba", "Ba", "Ba", "Ba", "Ba", "Ba", "Ba", "Ba", "Ba", "Ba", "Ba", "Ba", "Ba", "Ba", "Ba", "Ba", "Ba", "Ba", "Ba"], "positions_angstrom": [[-9.019, 10.779, 5.5], [-9.019, 14.372, 5.5], [-5.426, 7.185, 5.5], [-5.426, 10.779, 5.5], [-1.832, 3.592, 5.5], [-1.832, 7.185, 5.5], [-12.613, 14.372, 5.5], [1.761, 3.592, 5.5], [-7.224, 14.372, 6.444], [-10.818, 14.372, 6.444], [-3.631, 10.779, 6.444], [-7.224, 10.779, 6.444], [-0.037, 7.185, 6.444], [-3.631, 7.185, 6.444], [3.556, 3.592, 6.444], [-0.037, 3.592, 6.444], [-10.811, 12.576, 7.387], [-10.811, 16.169, 7.387], [-7.218, 8.982, 7.387], [-7.218, 12.576, 7.387], [-3.624, 5.389, 7.387], [-3.624, 8.982, 7.387], [-0.031, 1.795, 7.387], [-0.031, 5.389, 7.387], [-9.006, 10.779, 8.101], [-9.006, 14.373, 8.101], [-5.412, 7.186, 8.101], [-5.412, 10.779, 8.101], [-1.818, 3.592, 8.101], [-1.818, 7.186, 8.101], [-12.599, 14.373, 8.101], [1.775, 3.592, 8.101], [-8.983, 12.576, 9.085], [-12.576, 12.576, 9.085], [-5.389, 8.983, 9.085], [-8.983, 8.983, 9.085], [-1.796, 5.389, 9.085], [-5.389, 5.389, 9.085], [-12.576, 16.17, 9.085], [-1.796, 1.796, 9.085], [-10.78, 12.577, 10.118], [-10.78, 16.171, 10.118], [-7.187, 8.984, 10.118], [-7.187, 12.577, 10.118], [-3.594, 5.39, 10.118], [-3.594, 8.984, 10.118], [-0.0, 1.797, 10.118], [-0.0, 5.39, 10.118], [-8.99, 10.807, 10.769], [-8.991, 14.35, 10.793], [-5.394, 7.209, 10.73], [-5.386, 10.831, 10.801], [-1.8, 3.571, 10.769], [-1.79, 7.188, 10.727], [-12.586, 14.344, 10.772], [1.785, 3.545, 10.787], [-7.196, 14.42, 11.729], [-10.792, 14.316, 11.74], [-3.582, 10.951, 11.705], [-7.209, 10.94, 11.72], [0.001, 7.074, 11.677], [-3.59, 7.224, 11.636], [-10.775, 17.829, 11.731], [0.001, 3.422, 11.718], [-11.022, 12.554, 12.75], [-11.083, 16.062, 12.759], [-6.952, 9.164, 12.751], [-7.046, 12.675, 12.818], [-3.616, 5.37, 12.676], [-3.438, 9.075, 12.685], [-0.351, 1.644, 12.723], [-0.205, 5.264, 12.719], [-8.824, 10.907, 13.455], [-9.101, 14.304, 13.553], [-5.198, 7.293, 13.37], [-5.016, 10.938, 13.53], [-2.1, 3.489, 13.488], [-1.84, 7.16, 13.382], [-12.88, 14.25, 13.504], [1.405, 3.425, 13.548], [-8.694, 12.602, 14.573], [-8.928, 16.094, 14.488], [-5.069, 9.088, 14.251], [-5.03, 12.757, 14.422], [-1.925, 5.343, 14.212], [-1.696, 9.017, 14.11], [1.682, 1.626, 14.424], [1.587, 5.254, 14.303], [-10.651, 12.52, 15.388], [-10.906, 16.12, 15.419], [-6.742, 9.119, 15.397], [-6.791, 12.561, 15.473], [-3.675, 5.454, 15.403], [-3.316, 9.092, 15.414], [-0.297, 1.622, 15.379], [-0.263, 5.288, 15.417], [-10.735, 14.378, 17.404], [-6.947, 14.365, 17.45], [-15.267, 19.282, 17.885], [-10.99, 18.118, 17.409], [-20.972, 24.961, 17.444], [-16.218, 23.85, 17.66], [-9.024, 16.391, 21.346], [-8.49, 12.282, 21.362], [-13.842, 21.274, 21.423], [-13.212, 16.968, 21.258], [-18.635, 26.072, 21.217], [-17.964, 21.834, 21.368], [-10.851, 14.669, 24.853], [-6.659, 14.07, 24.853], [-15.642, 19.46, 24.853], [-11.45, 18.862, 24.853], [-20.434, 24.252, 24.853], [-16.241, 23.653, 24.853], [-9.054, 16.466, 28.395], [-8.455, 12.274, 28.395], [-13.846, 21.257, 28.395], [-13.247, 17.065, 28.395], [-18.637, 26.049, 28.395], [-18.038, 21.856, 28.395]]}, "structure_relaxed_by_DFT": {"cell_angstrom": [[3.593, 3.593, 0.0], [-14.374, 14.374, 0.0], [0.0, 0.0, 33.895]], "elements": ["O", "O", "O", "O", "O", "O", "O", "O", "Zr", "Zr", "Zr", "Zr", "Zr", "Zr", "Zr", "Zr", "O", "O", "O", "O", "O", "O", "O", "O", "O", "O", "O", "O", "O", "O", "O", "O", "Zr", "Zr", "Zr", "Zr", "Zr", "Zr", "Zr", "Zr", "O", "O", "O", "O", "O", "O", "O", "O", "O", "O", "O", "O", "O", "O", "O", "O", "Zr", "Zr", "Zr", "Zr", "Zr", "Zr", "Zr", "Zr", "O", "O", "O", "O", "O", "O", "O", "O", "O", "O", "O", "O", "O", "O", "O", "O", "Zr", "Zr", "Zr", "Zr", "Zr", "Zr", "Zr", "Zr", "O", "O", "O", "O", "O", "O", "O", "O", "Ba", "Ba", "Ba", "Ba", "Ba", "Ba", "Ba", "Ba", "Ba", "Ba", "Ba", "Ba", "Ba", "Ba", "Ba", "Ba", "Ba", "Ba", "Ba", "Ba", "Ba", "Ba", "Ba", "Ba"], "positions_angstrom": [[-9.019, 10.779, 5.5], [-9.019, 14.372, 5.5], [-5.426, 7.185, 5.5], [-5.426, 10.779, 5.5], [-1.832, 3.592, 5.5], [-1.832, 7.185, 5.5], [-12.613, 14.372, 5.5], [1.761, 3.592, 5.5], [-7.224, 14.372, 6.444], [-10.818, 14.372, 6.444], [-3.631, 10.779, 6.444], [-7.224, 10.779, 6.444], [-0.037, 7.185, 6.444], [-3.631, 7.185, 6.444], [3.556, 3.592, 6.444], [-0.037, 3.592, 6.444], [-10.811, 12.576, 7.387], [-10.811, 16.169, 7.387], [-7.218, 8.982, 7.387], [-7.218, 12.576, 7.387], [-3.624, 5.389, 7.387], [-3.624, 8.982, 7.387], [-0.031, 1.795, 7.387], [-0.031, 5.389, 7.387], [-9.006, 10.779, 8.101], [-9.006, 14.373, 8.101], [-5.412, 7.186, 8.101], [-5.412, 10.779, 8.101], [-1.818, 3.592, 8.101], [-1.818, 7.186, 8.101], [-12.599, 14.373, 8.101], [1.775, 3.592, 8.101], [-8.983, 12.576, 9.085], [-12.576, 12.576, 9.085], [-5.389, 8.983, 9.085], [-8.983, 8.983, 9.085], [-1.796, 5.389, 9.085], [-5.389, 5.389, 9.085], [-12.576, 16.17, 9.085], [-1.796, 1.796, 9.085], [-10.78, 12.577, 10.118], [-10.78, 16.171, 10.118], [-7.187, 8.984, 10.118], [-7.187, 12.577, 10.118], [-3.594, 5.39, 10.118], [-3.594, 8.984, 10.118], [0.0, 1.797, 10.118], [0.0, 5.39, 10.118], [-8.992, 10.81, 10.728], [-8.992, 14.346, 10.748], [-5.39, 7.21, 10.69], [-5.378, 10.833, 10.762], [-1.804, 3.57, 10.724], [-1.791, 7.185, 10.679], [-12.584, 14.363, 10.738], [1.785, 3.552, 10.747], [-7.208, 14.416, 11.758], [-10.784, 14.332, 11.773], [-3.582, 10.94, 11.731], [-7.219, 10.932, 11.727], [-0.002, 7.096, 11.691], [-3.59, 7.224, 11.65], [-10.763, 17.863, 11.75], [0.005, 3.459, 11.733], [-11.023, 12.559, 12.703], [-10.953, 16.103, 12.744], [-6.96, 9.158, 12.722], [-7.018, 12.655, 12.786], [-3.621, 5.378, 12.646], [-3.449, 9.058, 12.653], [-0.296, 1.687, 12.704], [-0.175, 5.295, 12.692], [-8.842, 10.913, 13.386], [-9.061, 14.282, 13.474], [-5.23, 7.282, 13.316], [-5.017, 10.914, 13.49], [-2.049, 3.522, 13.425], [-1.833, 7.164, 13.319], [-12.78, 14.32, 13.443], [1.492, 3.469, 13.47], [-8.694, 12.594, 14.586], [-8.962, 16.107, 14.441], [-5.086, 9.077, 14.263], [-5.048, 12.776, 14.401], [-1.94, 5.359, 14.226], [-1.719, 9.017, 14.11], [1.667, 1.67, 14.447], [1.589, 5.286, 14.307], [-10.667, 12.533, 15.308], [-10.897, 16.187, 15.362], [-6.762, 9.046, 15.375], [-6.773, 12.501, 15.438], [-3.685, 5.44, 15.348], [-3.333, 9.044, 15.365], [-0.295, 1.715, 15.355], [-0.256, 5.311, 15.368], [-10.727, 14.378, 17.294], [-6.975, 14.379, 17.347], [-15.088, 19.049, 17.769], [-10.919, 18.186, 17.396], [-21.03, 24.872, 17.446], [-16.163, 23.733, 17.619], [-9.015, 16.421, 21.267], [-8.432, 12.247, 21.257], [-13.84, 21.271, 21.3], [-13.211, 17.018, 21.233], [-18.57, 26.01, 21.182], [-17.969, 21.842, 21.287], [-10.835, 14.66, 24.814], [-6.643, 14.061, 24.814], [-15.626, 19.451, 24.814], [-11.434, 18.852, 24.814], [-20.418, 24.243, 24.814], [-16.225, 23.644, 24.814], [-9.038, 16.457, 28.356], [-8.439, 12.264, 28.356], [-13.83, 21.248, 28.356], [-13.231, 17.056, 28.356], [-18.621, 26.04, 28.356], [-18.022, 21.847, 28.356]]}, "work_of_adhesion_is_capped": "The calculated work to part is larger than the metal's own work of cohesion, so the work of adhesion is the latter. The work to part is the interface's, and a margin of under about 0.1 J/m² doesn't settle which would break first.", "notes_on_the_results": {"warnings": ["The first layer's atoms have moved sideways against one another by 0.6 Å in rms, so that layer has turned or rearranged under the rest of the film, and the results are for that structure. In PET-MAD this placing takes 1.17 J/m² to part, against a median of 1.17 for all 16.", "By PET-MAD's energies of known phases, these two would react, by 0.21 eV an atom. This is their contact before any new phase has grown."]}, "run_times": ["search of a film's placings with PET-MAD (120 atoms): 214 s on 16 vCPUs (AMD EPYC).", "r²SCAN+rVV10 relaxation of a slab, 5 runs (24 to 120 atoms): 60 to 1,427 s each on 16 vCPUs (Intel Xeon).", "r²SCAN+rVV10 levels of a slab (120 atoms): 180 s on 16 vCPUs (Intel Xeon)."]}